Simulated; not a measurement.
{"formula": "Mg8AuZn2", "space_group": "C2/m", "property": "plasma frequency and Fermi velocity", "method": {"name": "r²SCAN", "program": "The DFT code and BoltzTraP2 26.3.1", "known_error": "In our tests on 28 metals, its plasma frequencies missed the measured ones by 13% in the median and were mostly too high, most of all in the magnets Fe and FeSn, at 1.7 and 2.6 times the measured."}, "notes": ["BoltzTraP2 interpolated the bands from 2071 irreducible k-points. The sums over the Fermi surface are at 300 K, without spin–orbit coupling. The plasma frequency is Drude's, unscreened. All electrons are taken to have one mean free path λ, which isn't calculated. Correlations that make electrons heavier are left out."], "values": {"plasma_frequency_eV": 6.06, "rms_fermi_velocity_1e5_m_per_s": 9.6, "resistivity_times_mean_free_path_1e-16_ohm_m2": 13.4, "lowest_plasma_frequency_eV": 5.83, "highest_plasma_frequency_eV": 6.38, "resistivity_times_mean_free_path_along_best_axis_1e-16_ohm_m2": 12.3, "resistivity_times_mean_free_path_along_worst_axis_1e-16_ohm_m2": 14.3}, "structure": {"cell": {"a": 15.45, "b": 4.598, "c": 6.654, "beta": 113.22}, "sites": [["Mg", "4i", 0.1029, 0, 0.4422], ["Mg", "4i", 0.166, 0, 0.9334], ["Mg", "4i", 0.3123, 0, 0.7352], ["Mg", "4i", 0.4784, 0, 0.2252], ["Au", "2a", 0, 0, 0], ["Zn", "4i", 0.319, 0, 0.325]], "relaxed_in": "r²SCAN", "starting_structure": "a calculated one from the Alexandria database"}, "ground_state": {"method": "r²SCAN", "program": "dft", "energy_above_hull_meV_per_atom": 38, "magnetic_order": "none"}, "notes_on_the_results": {"notes": ["The plasma frequency is 6.38 eV along b, 5.95 at 4° from a and 5.83 at 4° from the normal to the ab plane, with a root mean square of 6.06. On their own k-mesh, these sums have 0.30 states per eV and atom at the Fermi level.", "The resistivity times λ is 12.3 × 10⁻¹⁶ Ω m² along b, 13.9 at 16° from a and 14.3 at 16° from the normal to the ab plane, with a harmonic mean of 13.4."]}, "run_times": {"this_property": ["r²SCAN single point with band energies, 8 runs (11 atoms, 192 k-points): from 9 s (bands at 102 k-points) to 26 s (bands at 1,036 k-points) on 16 vCPUs (AMD EPYC), summing to 2.2 min.", "BoltzTraP2, band interpolation and Boltzmann transport, 4 runs (11 atoms, 8 bands): from 13 s (102 irreducible k-points) to 32 s (2,071 irreducible k-points) on 4 vCPUs (AMD EPYC), summing to 82 s.", "Together these used 41 vCPU-minutes."]}}